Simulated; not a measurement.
{"series": "Core levels of the bare close-packed faces of TiN, TaN and WC", "what_changes": "the compound", "about": "These values are gathered from the members' own records, and the series may have further members that aren't given here. A pair of members is compared in the methods that have both. The methods disagree on it if two put it in opposite orders, each by more than any stated margin, and it's otherwise too close to tell if one is within that margin. Signs are counted likewise. A percentage is null where the mean size is within the margin. Agreement between methods doesn't show that they're right.", "quantities": [{"quantity": "shift from the substrate's own line, of a top atom of the substrate's cation, metal or semiconductor, in eV", "methods_and_checks": ["Plane-wave PAW DFT in VASP 6.6.1, as the difference of total energies with and without a core hole, corrected on a surface for the hole's periodic images. Each functional takes the same structure, which r²SCAN+rVV10 in our DFT code relaxed, mostly from a learned potential's proposal. Each element's binding energies are tied to one measured line, so the functionals' agreement on their size shows little, and it's their changes between members that test them. The runs have a frozen core, and on our test molecules r²SCAN's 2p shifts of Al, Si, P and S were on average 6 to 7% larger than all-electron PySCF's, by up to 0.6 eV, and some metals' were off by as large a share or more. A small shift whose initial- and final-state parts nearly cancel can be off by a larger one. A member with unlike atoms of an element gives the sort that its note names. Unless the quantity names an element, that atom can be of another element from one member to the next, as the one that binds comes first. Outside metals each face has its own zero, its vacuum level, so a change of binding energy between faces includes that of their potentials, and spectra wouldn't show it as it stands. Members can differ in their site and coverage, and their own records have the known errors."], "members": [{"member": "bare TiN(111), ending in Ti", "note": "2p3/2 of Ti bonded to 3 N; its sort is unchecked against measurements", "r²SCAN": -0.8, "RPBE": -0.81, "PBEsol": -0.82}, {"member": "bare θ-TaN(0001), ending in Ta", "note": "4f7/2 of Ta bonded to 3 N; its sort is unchecked against measurements", "r²SCAN": -0.92, "RPBE": -0.8, "PBEsol": -0.73}, {"member": "bare WC(0001), ending in W", "note": "4f7/2 of W bonded to 3 C; its own record has a doubt; its sort is unchecked against measurements. Here the slab is probably too thin, so its own lines may be off by 0.4 eV, which can be most of a shift, and others are less sure.", "r²SCAN": -0.07, "RPBE": -0.03, "PBEsol": 0.01}], "agreement": {"margin": 0.1, "all methods": {"on_each_member's_sign": {"agree": 2, "disagree": 0, "too_close_to_tell": 1}, "on_each_pair's_order": {"agree": 2, "disagree": 0, "too_close_to_tell": 1}}, "RPBE against r²SCAN": {"on_each_member's_sign": {"agree": 2, "disagree": 0, "too_close_to_tell": 1}, "on_each_pair's_order": {"agree": 2, "disagree": 0, "too_close_to_tell": 1}, "mean_difference": 0.05, "mean_absolute_difference_as_percent_of_the_mean_size": 9.5, "mean_absolute_difference_in_changes_between_members_as_percent_of_their_mean_size": 15.3}, "PBEsol against r²SCAN": {"on_each_member's_sign": {"agree": 2, "disagree": 0, "too_close_to_tell": 1}, "on_each_pair's_order": {"agree": 2, "disagree": 0, "too_close_to_tell": 1}, "mean_difference": 0.0833, "mean_absolute_difference_as_percent_of_the_mean_size": 16.2, "mean_absolute_difference_in_changes_between_members_as_percent_of_their_mean_size": 24.7}}}, {"quantity": "shift from the substrate's own line, of a top atom of the substrate's anion, in eV", "methods_and_checks": ["Plane-wave PAW DFT in VASP 6.6.1, as the difference of total energies with and without a core hole, corrected on a surface for the hole's periodic images. Each functional takes the same structure, which r²SCAN+rVV10 in our DFT code relaxed, mostly from a learned potential's proposal. Each element's binding energies are tied to one measured line, so the functionals' agreement on their size shows little, and it's their changes between members that test them. The runs have a frozen core, and on our test molecules r²SCAN's 2p shifts of Al, Si, P and S were on average 6 to 7% larger than all-electron PySCF's, by up to 0.6 eV, and some metals' were off by as large a share or more. A small shift whose initial- and final-state parts nearly cancel can be off by a larger one. A member with unlike atoms of an element gives the sort that its note names. Unless the quantity names an element, that atom can be of another element from one member to the next, as the one that binds comes first. Outside metals each face has its own zero, its vacuum level, so a change of binding energy between faces includes that of their potentials, and spectra wouldn't show it as it stands. Members can differ in their site and coverage, and their own records have the known errors."], "members": [{"member": "bare TiN(111), ending in Ti", "note": "1s of N bonded to 6 Ti; its sort is unchecked against measurements", "r²SCAN": 0.22, "RPBE": 0.25, "PBEsol": 0.25}, {"member": "bare θ-TaN(0001), ending in Ta", "note": "1s of N bonded to 6 Ta; its sort is unchecked against measurements", "r²SCAN": -0.31, "RPBE": -0.22, "PBEsol": -0.18}, {"member": "bare WC(0001), ending in W", "note": "1s of C bonded to 6 W; its own record has a doubt; its sort is unchecked against measurements. Here the slab is probably too thin, so its own lines may be off by 0.4 eV, which can be most of a shift, and others are less sure.", "r²SCAN": 0.66, "RPBE": 0.65, "PBEsol": 0.66}], "agreement": {"margin": 0.1, "all methods": {"on_each_member's_sign": {"agree": 3, "disagree": 0}, "on_each_pair's_order": {"agree": 3, "disagree": 0}}, "RPBE against r²SCAN": {"on_each_member's_sign": {"agree": 3, "disagree": 0}, "on_each_pair's_order": {"agree": 3, "disagree": 0}, "mean_difference": 0.0367, "mean_absolute_difference_as_percent_of_the_mean_size": 10.9, "mean_absolute_difference_in_changes_between_members_as_percent_of_their_mean_size": 10.3}, "PBEsol against r²SCAN": {"on_each_member's_sign": {"agree": 3, "disagree": 0}, "on_each_pair's_order": {"agree": 3, "disagree": 0}, "mean_difference": 0.0533, "mean_absolute_difference_as_percent_of_the_mean_size": 13.4, "mean_absolute_difference_in_changes_between_members_as_percent_of_their_mean_size": 13.4}}}]}